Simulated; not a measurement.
{"material": "amorphous Zr₀.₇La₀.₃O₁.₁₃N₀.₄₈ on 4H-SiC", "family": "amorphous insulators on GaN and silicon carbide", "design": {"channel": "4H-SiC", "host": "Zr", "guest": "La", "share": 0.3, "nitrogen": 0.3}, "what": "one cell of amorphous Zr₀.₇La₀.₃O₁.₁₃N₀.₄₈", "formula": "La11Zr26N17O43", "method": "Quenched from the melt with the learned potential PET-MAD, which also gave the vibrations, and relaxed with its cell in r²SCAN (our DFT code). The gap with vibrations is from one snapshot, so its difference from the gap at rest is noisy. A gap is at Γ. It passes over one filled level for every 20 anions, and up to as many empty ones that are spread over fewer than ten atoms. The optical permittivity is from r²SCAN in VASP.", "check_against_measurements": {"summary": "Barriers for holes were compared with 18 photoemission values from three groups, mostly of simple oxides on GaN. A change of insulator within one group's values was 0.63 eV off, against 1.03 eV for predicting no change, but among the metal oxides alone it was hardly better than predicting no change. Barriers for electrons failed the same check (1.6 eV off, no better than no change), and oxynitrides, the interface's own dipole and the other properties are unchecked.", "properties": {"barrier for holes": {"bar": "missed, with an error in a change of 0.63 eV, where 0.5 was allowed and predicting no change gives 1.03", "least_change_taken_as_resolved": "0.65 eV"}}, "failed": {"barrier for electrons": "an error in a change of 1.63 eV, against a bar of 0.50 and 1.60 for predicting no change"}}, "known_limit": "Against 12 measured cases on GaN and SiC, ten of this method's conduction edges were within about 0.8 eV, as often high as low. MgO's was about 3 eV too low, and that of an oxide of Al and Ti 1.5 eV too high. So a change in the barrier for electrons between insulators was no better than predicting none.", "caveats": ["By our own rule, a cell is partly crystallised if its cations' strongest Bragg peak is over half a perfect crystal's. Glassy ones have 0.15 to 0.4 of it, and some lie between.", "The hybrid's gaps of these glasses can miss those of real films by about 2 eV either way. Silica's is 9.9 eV against a measured 8.9 (Afanas'ev and Stesmans, 2000), and MgO's barriers on GaN are 2.3 eV for holes and 0.1 for electrons, against a measured 1.2 and 2.8 (Supardan and colleagues, 2019)."], "quench_ps": 13.8, "partly_crystallised": false, "density_g_cm3": 5.631, "optical_permittivity_zz": 5.335, "gap_ev": {"r2scan": 2.924, "hse06": 3.708, "dielectric_dependent_pbe0": 3.966, "dielectric_dependent_pbe0_with_vibrations": 3.799}, "cations": {"La": {"anions_around": 6.727, "median_bond_angstrom": 2.523}, "Zr": {"anions_around": 5.846, "median_bond_angstrom": 2.127}}, "largest_force_left_ev_angstrom": 0.045, "structure_from_learned_potential": {"lattice_angstrom": [[11.235, 0.0, 0.0], [0.0, 11.235, 0.0], [0.0, 0.0, 11.235]], "sites_fractional": [["La", 0.0219, 0.8549, 0.3093], ["O", 0.519, 0.3208, 0.3485], ["N", 0.8385, 0.2727, 0.352], ["Zr", 0.6434, 0.9178, 0.3312], ["La", 0.3222, 0.4193, 0.3182], ["Zr", 0.6856, 0.0866, 0.0153], ["Zr", 0.5393, 0.3089, 0.8692], ["Zr", 0.6462, 0.6263, 0.7032], ["O", 0.3494, 0.1765, 0.4882], ["N", 0.9464, 0.7896, 0.4985], ["N", 0.8845, 0.7823, 0.946], ["Zr", 0.8111, 0.8965, 0.5665], ["N", 0.0316, 0.6298, 0.6777], ["O", 0.5393, 0.2112, 0.0617], ["N", 0.8045, 0.7452, 0.7005], ["Zr", 0.3964, 0.642, 0.8078], ["Zr", 0.439, 0.6328, 0.1592], ["O", 0.4671, 0.9546, 0.3651], ["La", 0.3817, 0.8325, 0.54], ["Zr", 0.6371, 0.5532, 0.9683], ["N", 0.5804, 0.7508, 0.8436], ["O", 0.2048, 0.9742, 0.5849], ["O", 0.6418, 0.8177, 0.4856], ["N", 0.6167, 0.1219, 0.4996], ["Zr", 0.9231, 0.6459, 0.8312], ["La", 0.1549, 0.6663, 0.0529], ["O", 0.8008, 0.5582, 0.0803], ["O", 0.8112, 0.9764, 0.394], ["Zr", 0.4951, 0.837, 0.9961], ["La", 0.0013, 0.9904, 0.9918], ["La", 0.1764, 0.3461, 0.8936], ["O", 0.8219, 0.0271, 0.9059], ["Zr", 0.9868, 0.3194, 0.4435], ["O", 0.2632, 0.3359, 0.1122], ["La", 0.2758, 0.0261, 0.8057], ["La", 0.8837, 0.3693, 0.958], ["O", 0.1914, 0.7353, 0.5011], ["Zr", 0.9054, 0.5192, 0.2328], ["O", 0.1769, 0.2133, 0.7145], ["N", 0.3208, 0.1233, 0.2413], ["Zr", 0.7901, 0.7665, 0.1062], ["O", 0.7328, 0.5102, 0.3052], ["O", 0.9682, 0.6835, 0.1949], ["O", 0.608, 0.6922, 0.0821], ["O", 0.5509, 0.2789, 0.6819], ["Zr", 0.2031, 0.1036, 0.4139], ["Zr", 0.9974, 0.1694, 0.6806], ["O", 0.7127, 0.7592, 0.2797], ["O", 0.2687, 0.5874, 0.2031], ["N", 0.9969, 0.3864, 0.1463], ["O", 0.2626, 0.4606, 0.5131], ["O", 0.7805, 0.5388, 0.8337], ["Zr", 0.3631, 0.1752, 0.0585], ["O", 0.4805, 0.5987, 0.3422], ["Zr", 0.7414, 0.8645, 0.8456], ["Zr", 0.6416, 0.6363, 0.4016], ["N", 0.3672, 0.6836, 0.9867], ["N", 0.7226, 0.5546, 0.5468], ["O", 0.6215, 0.1418, 0.8529], ["O", 0.0298, 0.0964, 0.2513], ["N", 0.3667, 0.2525, 0.8778], ["O", 0.8161, 0.185, 0.1003], ["O", 0.9466, 0.9915, 0.6438], ["O", 0.0374, 0.533, 0.923], ["O", 0.5179, 0.4796, 0.1041], ["Zr", 0.9045, 0.6236, 0.5489], ["O", 0.4477, 0.8176, 0.1827], ["La", 0.344, 0.3237, 0.6437], ["La", 0.653, 0.3439, 0.191], ["O", 0.988, 0.2318, 0.8525], ["Zr", 0.1139, 0.2471, 0.1712], ["N", 0.3791, 0.9895, 0.0134], ["Zr", 0.3133, 0.9397, 0.1962], ["O", 0.7054, 0.9688, 0.6994], ["O", 0.6503, 0.084, 0.2426], ["O", 0.1555, 0.2898, 0.3462], ["Zr", 0.4896, 0.1415, 0.3737], ["O", 0.4876, 0.6602, 0.6236], ["O", 0.2779, 0.4968, 0.7621], ["Zr", 0.0932, 0.8494, 0.6399], ["O", 0.9712, 0.5083, 0.4133], ["O", 0.8754, 0.9225, 0.1645], ["N", 0.5369, 0.4991, 0.8201], ["O", 0.1581, 0.8638, 0.126], ["N", 0.6645, 0.9068, 0.0282], ["N", 0.903, 0.3062, 0.6051], ["La", 0.7031, 0.3299, 0.5226], ["O", 0.1575, 0.1502, 0.0167], ["N", 0.2709, 0.7485, 0.7185], ["Zr", 0.5782, 0.0902, 0.6745], ["O", 0.6818, 0.3689, 0.9767], ["O", 0.4356, 0.9909, 0.6816], ["Zr", 0.2017, 0.6004, 0.6196], ["O", 0.0572, 0.1574, 0.5015], ["O", 0.1005, 0.9196, 0.8163], ["Zr", 0.8463, 0.1128, 0.2691], ["O", 0.2116, 0.9355, 0.3523]]}, "structure_after_r2scan": {"lattice_angstrom": [[11.183, 0.034, -0.134], [0.034, 11.072, -0.075], [-0.134, -0.075, 11.495]], "sites_fractional": [["La", 0.0269, 0.8479, 0.3156], ["O", 0.5222, 0.3207, 0.3483], ["N", 0.8351, 0.2659, 0.3557], ["Zr", 0.6314, 0.9073, 0.3122], ["La", 0.3259, 0.429, 0.3255], ["Zr", 0.6886, 0.0875, 0.0101], ["Zr", 0.5354, 0.3048, 0.8707], ["Zr", 0.6419, 0.6218, 0.7044], ["O", 0.3492, 0.1802, 0.4827], ["N", 0.9379, 0.7903, 0.5016], ["N", 0.8895, 0.7794, 0.9448], ["Zr", 0.8003, 0.9037, 0.5544], ["N", 0.0287, 0.6303, 0.6798], ["O", 0.5409, 0.2088, 0.0592], ["N", 0.8007, 0.7388, 0.7027], ["Zr", 0.394, 0.6471, 0.8092], ["Zr", 0.4455, 0.6338, 0.1541], ["O", 0.4613, 0.9547, 0.3632], ["La", 0.3725, 0.8338, 0.5376], ["Zr", 0.6396, 0.5486, 0.968], ["N", 0.5784, 0.7561, 0.8434], ["O", 0.1959, 0.9743, 0.5799], ["O", 0.6374, 0.8154, 0.4695], ["N", 0.6191, 0.1208, 0.504], ["Zr", 0.9226, 0.6411, 0.8297], ["La", 0.1534, 0.6655, 0.0569], ["O", 0.8042, 0.5543, 0.0824], ["O", 0.806, 0.9693, 0.3848], ["Zr", 0.502, 0.8391, 0.9975], ["La", 0.0039, 0.9882, 0.9915], ["La", 0.1758, 0.346, 0.8954], ["O", 0.8226, 0.0294, 0.9014], ["Zr", 0.9865, 0.3213, 0.441], ["O", 0.2644, 0.3378, 0.1175], ["La", 0.2777, 0.0249, 0.8053], ["La", 0.8861, 0.3672, 0.9671], ["O", 0.1831, 0.7357, 0.5029], ["Zr", 0.9071, 0.5215, 0.236], ["O", 0.18, 0.214, 0.7199], ["N", 0.3168, 0.1225, 0.2383], ["Zr", 0.7969, 0.7671, 0.1031], ["O", 0.7353, 0.5036, 0.3048], ["O", 0.9772, 0.6822, 0.1948], ["O", 0.6144, 0.6921, 0.0757], ["O", 0.5467, 0.2785, 0.6863], ["Zr", 0.201, 0.1048, 0.4093], ["Zr", 0.9996, 0.1746, 0.6777], ["O", 0.7244, 0.751, 0.2732], ["O", 0.2761, 0.594, 0.2018], ["N", 0.9944, 0.3842, 0.1552], ["O", 0.2652, 0.4663, 0.5168], ["O", 0.7785, 0.5348, 0.8373], ["Zr", 0.3649, 0.1734, 0.0606], ["O", 0.4826, 0.6009, 0.3374], ["Zr", 0.7424, 0.8634, 0.841], ["Zr", 0.6461, 0.6333, 0.3955], ["N", 0.3708, 0.6877, 0.9889], ["N", 0.7132, 0.555, 0.5467], ["O", 0.6148, 0.1335, 0.8503], ["O", 0.0362, 0.0975, 0.2697], ["N", 0.3638, 0.2459, 0.8839], ["O", 0.8175, 0.1786, 0.1053], ["O", 0.9382, 0.9995, 0.6323], ["O", 0.0387, 0.5301, 0.9242], ["O", 0.5233, 0.4793, 0.1015], ["Zr", 0.8987, 0.6237, 0.5539], ["O", 0.4715, 0.8238, 0.1864], ["La", 0.3397, 0.3233, 0.6435], ["La", 0.6559, 0.3378, 0.1935], ["O", 0.987, 0.2433, 0.8435], ["Zr", 0.1194, 0.2481, 0.1764], ["N", 0.3795, 0.9885, 0.0175], ["Zr", 0.319, 0.9382, 0.2011], ["O", 0.701, 0.9616, 0.6941], ["O", 0.6447, 0.0814, 0.247], ["O", 0.1593, 0.2958, 0.3476], ["Zr", 0.4924, 0.1407, 0.3784], ["O", 0.4789, 0.6625, 0.6349], ["O", 0.2743, 0.499, 0.7625], ["Zr", 0.085, 0.855, 0.6388], ["O", 0.9673, 0.5126, 0.4155], ["O", 0.8858, 0.9215, 0.1645], ["N", 0.5326, 0.4978, 0.824], ["O", 0.1608, 0.8638, 0.1284], ["N", 0.6741, 0.907, 0.0274], ["N", 0.9054, 0.3127, 0.5988], ["La", 0.7045, 0.3276, 0.5214], ["O", 0.1483, 0.1532, 0.0215], ["N", 0.2651, 0.7559, 0.7209], ["Zr", 0.5759, 0.0889, 0.6728], ["O", 0.6825, 0.3621, 0.9753], ["O", 0.4286, 0.9963, 0.6729], ["Zr", 0.1981, 0.6037, 0.6237], ["O", 0.0699, 0.1692, 0.5086], ["O", 0.0929, 0.9349, 0.8087], ["Zr", 0.848, 0.1046, 0.2707], ["O", 0.2191, 0.9305, 0.3527]]}, "run_times": ["r²SCAN and HSE06 on the channel's crystal in our DFT code (8 atoms): 8 s on 16 vCPUs (Intel Xeon).", "melt, quench and vibrations of the glass with PET-MAD, 6 runs (97 atoms): 1,765 to 2,330 s each on 4 vCPUs (AMD EPYC).", "r²SCAN relaxation of the glass in our DFT code, 6 runs (97 atoms): 179 to 598 s each on 16 vCPUs (AMD EPYC).", "levels of the glass in our DFT code, once with HSE06 and twice with dielectric-dependent PBE0, 6 runs (97 atoms): 242 to 508 s each on 16 vCPUs (AMD EPYC, Intel Xeon).", "melt and quench of the insulator on the channel with PET-MAD, 10 runs (275 atoms): 954 to 1,276 s each on 16 vCPUs (AMD EPYC).", "r²SCAN relaxation of the stack in our DFT code, 10 runs (371 atoms): 289 to 751 s each on 16 vCPUs (Intel Xeon)."]}